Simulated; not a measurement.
{"subject": "Segregation of Mg in place of Sc to the Σ5 (310)[001] symmetric tilt boundary of Al3Sc (L12)", "series": ["Guests in place of Sc at the Σ5 (310)[001] symmetric tilt boundary of Al3Sc (L12), in which the guest changes", "Mg in place of Sc at the grain boundaries of Al3Sc (L12), in which the boundary changes"], "method": "Plane-wave PAW r²SCAN, at a cutoff of 330 eV, with no spin–orbit coupling, zero-point energy or entropy. The periodic cell has 176 sites and one guest for every 1.06 nm² of the boundary, 8.2 Å from its images. Its size is fixed, and its second boundary, whose atoms are held, is 14.6 Å away. The learned potential PET-MAD proposed forms at the boundary from 42 starts. r²SCAN relaxed 6 of those forms, mostly the likeliest to be lowest. The perfect crystal, in a cell of 108 sites, was searched likewise. Throughout, the perfect crystal included, the guest replaces one Sc atom. It may prefer another sort of site, which isn't compared here. A guest beside a vacancy wasn't tried, and a large one may lie lower there. Relaxations ran to 0.015 eV/Å, looser than the program's default, on 4 k-points with a Gaussian smearing of 0.25 eV. Each energy is a single point on 19 k-points, at a smearing of 0.15 eV, with a search for lower electronic states, extrapolated to no smearing. In those the program solves a few k-points and interpolates to the rest, which isn't its default, and the search's trials take a coarser mesh. The other cells' meshes are about as dense. The other methods are such single points on r²SCAN's lowest structures, scaled to their own volume of Al3Sc: PBEsol (300 eV, lengths × 0.9961) and RPBE (300 eV, lengths × 1.0128). Neighbours are an element's atoms up to 1.25 times as far as its nearest. A Bader charge is left out where the program warned that the basins are ill-defined. A segregation energy is a form's energy less that of the guest's lowest form in the perfect crystal, so a negative one means that the boundary binds it. Whether the guest would dissolve or precipitate isn't tested.", "known_errors": "In our tests on 6 cases in conducting compounds, twice the area moved the lowest segregation energy by 0.03 eV on average (3% of the mean size, and at most 0.05 eV), and the change in the work of separation by 0.02 eV on average (2% of the mean size, and at most 0.03 eV). Harder searches on other potentials found a form over 0.05 eV lower, in the bulk or at the boundary, in 1 of 20 random cases, and on the faces in 1 of 20. The wider cells were of NiAl, RuAl and TiN, the searches were in those, ZrN and TaN, and neither had a silicide or an antisite.", "lab_check": "Too few measurements could be compared to pass or fail our segregation energies in conducting compounds. Against the only one, a loosely measured free energy in NiAl, r²SCAN bound the guest too strongly, by 438% of the measured size.", "clean_boundary": {"method": "r²SCAN", "crystal": "L12", "sigma": 5, "disorientation_deg": 36.87, "energy_J_m2": 0.948, "excess_volume_A": 0.36, "work_of_separation_J_m2": 2.34, "roomiest_hole_radius_A": 2.33, "roomiest_hole_radius_in_the_bulk_A": 2.04, "repeat_in_coincidence_cells": 1, "found_by": "A search of 14,203 trials on interatomic potentials, ranked by the learned PET-MAD, varied the grains' slide, the boundary's number of atoms and its repeat, at the crystal's composition. r²SCAN relaxed the lowest candidates, and this is the lowest of those that ended soundly, or the simplest that ties with it."}, "in_the_perfect_crystal": [{"form": "in place of Sc", "r²SCAN": {"site_without_the_guest": {"neighbours": "12 Al at a mean 2.89 Å", "Voronoi_volume_A3": 17.1}, "guest_to_neighbours_A": {"Al": [2.88, 2.88, 2.88, 2.88, 2.88, 2.88, 2.88, 2.88, 2.88, 2.88, 2.89, 2.89]}, "guest_Voronoi_volume_A3": 17.0, "largest_move_of_the_host_A": 0.01, "guest_Bader_charge_e": 1.59}}], "at_the_boundary": [{"form": "in place of Sc, 0.4 Å from the plane", "such_places_per_nm2": 1.89, "r²SCAN": {"site_without_the_guest": {"neighbours": "12 Al at a mean 3.08 Å and 4 Sc at a mean 3.75 Å", "Voronoi_volume_A3": 20.9}, "guest_to_neighbours_A": {"Al": [2.94, 2.94, 3.0, 3.0, 3.08, 3.08, 3.16, 3.23, 3.23, 3.23, 3.23, 3.23], "Sc": [3.31, 3.32, 4.09, 4.09]}, "guest_Voronoi_volume_A3": 21.2, "largest_move_of_the_host_A": 0.07, "guest_Bader_charge_e": 1.52, "segregation_energy_eV": -0.99}}, {"form": "in place of Sc, 1.9 Å from the plane", "such_places_per_nm2": 1.89, "r²SCAN": {"site_without_the_guest": {"neighbours": "10 Al at a mean 2.88 Å and 6 Sc at a mean 3.87 Å", "Voronoi_volume_A3": 18.3}, "guest_to_neighbours_A": {"Al": [2.82, 2.84, 2.86, 2.86, 2.91, 2.91, 2.94, 2.94, 2.94, 2.98], "Sc": [3.32, 3.32, 4.09, 4.09, 4.13]}, "guest_Voronoi_volume_A3": 18.4, "largest_move_of_the_host_A": 0.05, "segregation_energy_eV": -0.52}}, {"form": "in place of Sc, 0.8 Å from the plane (the roomiest site)", "such_places_per_nm2": 1.89, "r²SCAN": {"site_without_the_guest": {"neighbours": "12 Al at a mean 3.08 Å and 5 Sc at a mean 3.83 Å", "Voronoi_volume_A3": 20.9}, "guest_off_that_site_A": 0.35, "guest_to_neighbours_A": {"Al": [2.95, 2.95, 2.96, 2.96, 3.07, 3.08, 3.18, 3.2, 3.24, 3.33, 3.33, 3.37], "Sc": [3.23, 3.24, 4.0]}, "guest_Voronoi_volume_A3": 21.2, "largest_move_of_the_host_A": 0.12, "segregation_energy_eV": -0.51}}, {"form": "in place of Sc, 2.2 Å from the plane", "such_places_per_nm2": 1.89, "r²SCAN": {"site_without_the_guest": {"neighbours": "11 Al at a mean 2.95 Å and 6 Sc at a mean 4.00 Å", "Voronoi_volume_A3": 19.0}, "guest_to_neighbours_A": {"Al": [2.81, 2.81, 2.89, 2.9, 2.91, 2.91, 2.92, 2.93, 2.93, 2.97, 3.45], "Sc": [3.3, 4.09, 4.09, 4.11]}, "guest_Voronoi_volume_A3": 18.8, "largest_move_of_the_host_A": 0.05, "segregation_energy_eV": -0.44}}, {"form": "in place of Sc, 3.7 Å from the plane", "such_places_per_nm2": 1.89, "r²SCAN": {"site_without_the_guest": {"neighbours": "11 Al at a mean 2.87 Å and 6 Sc at a mean 3.97 Å", "Voronoi_volume_A3": 17.4}, "guest_to_neighbours_A": {"Al": [2.83, 2.83, 2.85, 2.88, 2.88, 2.88, 2.89, 2.89, 2.93, 2.93, 2.94], "Sc": [3.27, 4.09, 4.09]}, "guest_Voronoi_volume_A3": 17.5, "largest_move_of_the_host_A": 0.03, "guest_Bader_charge_e": 1.57, "segregation_energy_eV": -0.23}}, {"form": "in place of Sc, 3.2 Å from the plane (the tightest site)", "such_places_per_nm2": 1.89, "r²SCAN": {"site_without_the_guest": {"neighbours": "12 Al at a mean 2.91 Å", "Voronoi_volume_A3": 17.4}, "guest_to_neighbours_A": {"Al": [2.86, 2.88, 2.88, 2.88, 2.89, 2.89, 2.91, 2.93, 2.93, 2.93, 2.94, 2.97]}, "guest_Voronoi_volume_A3": 17.4, "largest_move_of_the_host_A": 0.02, "guest_Bader_charge_e": 1.59, "segregation_energy_eV": -0.12}}], "lowest_form": {"segregation_energy_eV": {"r²SCAN": -0.99, "PBEsol": -1.03, "RPBE": -0.92}, "agreement": "The methods agree on the sign. In r²SCAN, PBEsol and RPBE the boundary binds the guest. They span 0.11 eV, or 11% of the largest."}, "cohesion": {"method": "The cell is parted at the weakest cut that was found for the clean boundary (others may be as weak) by 13 Å of vacuum, with a dipole correction, and relaxed. The change in the work of separation is the guest's energy on the faces less that in its lowest form at the boundary (Rice and Wang's measure), so a positive one strengthens it and a negative one embrittles it. This is ideal brittle parting, with no plasticity, and it matters only as far as the guest gathers there. r²SCAN relaxed 3 of the potential's forms on the faces.", "lab_check": "Too few measurements could be compared to pass or fail our changes to cohesion in conducting compounds. r²SCAN had the right sign for 0 of 2 guests that mechanical tests find to strengthen NiAl's boundaries, or for 2 of 2 with the guest left where the cut finds it. No other compound was checked.", "with_the_guest_in_its_lowest_form_on_or_just_under_either_face": {"form": "in place of Sc, in the outermost plane of a face that ends in Al and Sc", "r²SCAN": {"site_without_the_guest": {"neighbours": "8 Al at a mean 2.99 Å"}, "guest_to_neighbours_A": {"Al": [2.96, 2.96, 2.97, 2.97, 2.99, 3.05, 3.05, 3.06], "Sc": [4.08, 4.1]}, "largest_move_of_the_host_A": 0.1, "guest_Bader_charge_e": 1.4, "change_in_work_function_eV": 0.13, "segregation_energy_eV": -1.43}, "change_in_work_of_separation_eV_per_guest": {"r²SCAN": -0.44, "PBEsol": -0.48, "RPBE": -0.4}, "at_this_coverage": {"r²SCAN": {"J_m2": -0.07, "percent_of_the_clean_work": -2.9}}, "agreement": "The methods agree on the sign. In r²SCAN, PBEsol and RPBE it lowers the work of separation of the boundary. They span 0.08 eV, or 17% of the largest."}, "with_the_guest_left_where_that_cut_finds_it": "the same form"}, "structure": {"about": "The lowest form at the boundary, relaxed in r²SCAN, in Å, from the guest outwards. The boundary is normal to z.", "cell": [[8.173, 0.0, 0.0], [4.087, 12.923, 0.0], [0.0, 0.0, 29.149]], "atoms": "Mg 0.00 0.00 0.00; Al -2.06 -2.09 0.13; Al 2.06 -2.09 0.13; Al 2.05 1.79 -1.26; Al -2.05 1.79 -1.26; Al -2.03 1.87 1.37; Al 2.03 1.87 1.37; Al 0.00 -2.68 1.67; Al -2.09 -0.65 2.36; Al 2.10 -0.66 2.36; Al 0.00 1.18 3.00; Al 2.07 -0.84 -2.33; Al -2.07 -0.84 -2.33; Sc 0.00 1.06 -3.13; Sc 0.00 -2.86 -1.69; Al 0.00 3.61 -1.76; Sc 4.09 0.08 0.09; Al 0.00 3.79 1.77; Al 0.00 -1.35 4.31; Al 0.00 -1.52 -4.31; Al -2.03 4.22 -0.03; Al 2.03 4.23 -0.03; Al -4.08 -2.65 1.71; Al -2.05 -4.64 1.15; Al 2.06 -4.64 1.15; Al 4.09 1.18 3.00; Al 2.04 3.01 -3.77; Al -2.04 3.01 -3.77; Sc 4.09 1.08 -3.15; Sc -4.09 -2.86 -1.70; Al -2.05 3.17 3.75; Al 2.05 3.17 3.75; Sc -2.03 -3.29 3.70; Sc 2.04 -3.29 3.70; Al 2.04 0.41 -5.02; Al -2.04 0.41 -5.02; Sc -2.04 0.56 5.01; Sc 2.04 0.56 5.01; Al 2.04 -3.42 -3.71; Al 2.04 -4.85 -1.39; Al -2.05 -3.42 -3.71; Al -2.04 -4.85 -1.39; Al 4.09 3.61 -1.75; Al 4.09 3.80 1.77; Al 0.00 -5.25 2.93; Al -4.08 -1.36 4.34; Al -4.09 -1.52 -4.33; Al 0.00 2.36 -5.70; Al 0.00 2.51 5.65; Al 0.00 -5.45 -3.06; Sc 0.00 6.28 -0.28; Al -2.04 5.55 -2.42; Al 2.04 5.56 -2.42; Sc -2.04 5.73 2.45; Sc 2.05 5.73 2.45; Sc 0.00 4.94 -4.40; Al 0.00 5.09 4.35; Al 0.00 -3.94 5.64; Al -2.04 -2.01 6.30; Al 2.05 -2.01 6.30; Al 0.00 -0.07 6.96; Sc 0.00 -0.22 -6.96; Sc 0.00 -4.09 -5.65; Al 2.05 -2.16 -6.32; Al -2.05 -2.15 -6.32; Al -4.08 -5.25 2.95; Al 4.09 2.36 -5.70; Al 4.09 2.51 5.66; Al -4.09 -5.44 -3.06; Sc 4.09 6.26 -0.27; Sc 4.09 4.93 -4.40; Al 4.09 5.10 4.36; Al 2.04 4.31 -6.34; Al -2.04 4.31 -6.34; Al -2.04 -5.88 4.99; Al 2.05 -5.88 4.99; Sc -2.04 4.46 6.29; Sc 2.04 4.45 6.29; Al -4.09 -3.94 5.64; Al -4.09 -0.08 6.95; Sc -4.09 -0.22 -6.97; Al -2.04 1.72 -7.63; Al 2.04 1.72 -7.63; Al -2.04 1.87 7.60; Al 2.05 1.86 7.60; Sc -4.09 -4.10 -5.66; Al 2.04 -6.03 -5.01; Al -2.04 -6.03 -5.01; Al 0.00 -2.65 8.23; Al 0.00 -2.79 -8.26; Sc 0.00 3.67 -8.28; Al 0.00 3.80 8.23; Sc -2.04 -4.58 7.60; Sc 2.04 -4.58 7.60; Sc -2.04 -0.72 8.91; Sc 2.05 -0.72 8.91; Al -2.04 -4.72 -7.60; Al 2.04 -4.72 -7.60; Al -2.04 -0.86 -8.93; Al 2.04 -0.86 -8.93; Al 0.00 6.25 -6.96; Al 0.00 6.40 6.94; Al -4.08 -2.65 8.23; Al -4.09 -2.79 -8.26; Al 0.00 1.22 9.56; Al 0.00 1.08 -9.58; Sc 4.09 3.67 -8.28; Al 4.09 3.80 8.23; Al 4.09 6.25 -6.96; Al 4.09 6.40 6.94; Al 4.09 1.22 9.56; Al 4.09 1.08 -9.59; Al -2.04 5.62 -8.92; Al 2.04 5.62 -8.92; Al -2.04 5.75 8.87; Al 2.05 5.75 8.87; Sc -2.04 3.17 10.17; Sc 2.05 3.17 10.17; Al -2.04 3.04 -10.22; Al 2.04 3.04 -10.22; Al 0.00 -5.22 9.54; Sc 0.00 -5.35 -9.54; Al -2.04 -3.29 10.24; Al 2.05 -3.29 10.24; Al 0.00 -1.40 10.86; Sc 0.00 -1.51 -10.86; Al -2.04 -3.44 -10.22; Al 2.04 -3.44 -10.22; Al -4.08 -5.22 9.54; Sc -4.08 -5.35 -9.54; Al -4.08 -1.40 10.86; Sc -4.08 -1.51 -10.86; Al -2.04 0.62 11.51; Al 2.04 0.62 11.51; Al -2.04 0.44 -11.64; Al 2.04 0.44 -11.64; Al 0.00 4.98 -10.82; Al 0.00 5.09 10.80; Sc 0.00 2.40 -12.13; Al 0.00 2.54 12.15; Al 4.09 4.98 -10.82; Al 4.09 5.09 10.80; Al 0.00 -4.00 12.26; Al 0.00 -4.15 -12.21; Sc -2.04 -5.89 11.41; Sc 2.05 -5.89 11.41; Sc 4.09 2.40 -12.13; Al 4.09 2.54 12.15; Al -2.04 -5.95 -11.57; Sc -2.04 -1.96 12.86; Al 2.05 -5.95 -11.57; Sc 2.05 -1.96 12.86; Al 0.00 0.02 13.19; Al -2.04 -2.19 -12.87; Al 2.04 -2.19 -12.87; Al 0.00 -0.19 -13.42; Al -4.08 -4.00 12.26; Al -4.08 -4.15 -12.21; Al -2.04 4.34 -12.84; Al 2.05 4.34 -12.84; Al -2.04 4.51 12.82; Al 2.04 4.51 12.82; Al 4.09 0.02 13.19; Al -4.08 -0.19 -13.42; Sc -2.04 1.83 14.30; Sc 2.04 1.83 14.30; Al 0.00 6.24 -13.21; Al 0.00 6.31 13.29; Al 0.00 -2.75 -14.46; Al 0.00 3.87 14.53; Al 4.09 6.24 -13.21; Al 4.09 6.31 13.29; Al -4.08 -2.75 -14.46; Sc -2.04 -4.88 -14.50; Sc 2.04 -4.88 -14.50; Al 4.09 3.87 14.53"}, "run_times": ["relaxations with the learned potential PET-MAD, which propose the guest's sites, 3 runs (108 to 176 atoms): 67 to 159 s each on 16 vCPUs (AMD EPYC).", "r²SCAN relaxation, 15 runs (108 to 176 atoms): 29 to 377 s each on 8 vCPUs (AMD EPYC, AMD EPYC 9755, Intel Xeon).", "r²SCAN single point, with a search for lower electronic states, in the DFT code, 2 runs (108 atoms): 216 to 250 s each on 8 vCPUs (AMD EPYC).", "PBEsol stresses of the perfect crystal, for its lattice, in the DFT code (4 atoms): 5 s on 16 vCPUs (AMD EPYC).", "PBEsol single point, with a search for lower electronic states, in the DFT code, 2 runs (108 atoms): 84 to 110 s each on 8 vCPUs (AMD EPYC).", "RPBE stresses of the perfect crystal, for its lattice, in the DFT code (4 atoms): 5 s on 16 vCPUs (AMD EPYC).", "RPBE single point, with a search for lower electronic states, in the DFT code, 2 runs (108 atoms): 97 to 101 s each on 8 vCPUs (AMD EPYC).", "r²SCAN single point, with a search for lower electronic states, in the DFT code, 2 runs (176 atoms): 31 to 44 s each on one H200.", "r²SCAN single point, with a search for lower electronic states, in the DFT code, 6 runs (176 atoms): 436 to 1,369 s each on 16 vCPUs (AMD EPYC, AMD EPYC 9755, Intel Xeon, Intel Xeon 6975P-C).", "PBEsol single point, with a search for lower electronic states, in the DFT code (176 atoms): 314 s on 16 vCPUs (Intel Xeon).", "PBEsol single point, with a search for lower electronic states, in the DFT code, 2 runs (176 atoms): 21 to 26 s each on one H100.", "RPBE single point, with a search for lower electronic states, in the DFT code (176 atoms): 331 s on 16 vCPUs (Intel Xeon).", "RPBE single point, with a search for lower electronic states, in the DFT code, 2 runs (176 atoms): 24 to 26 s each on one H100.", "r²SCAN single point, with a search for lower electronic states, in the DFT code (176 atoms): 48 s on one H100.", "PBEsol single point, with a search for lower electronic states, in the DFT code (176 atoms): 23 s on one H200.", "RPBE single point, with a search for lower electronic states, in the DFT code (176 atoms): 24 s on one H200."]}